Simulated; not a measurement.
{"formula": "ThIr2Si2", "space_group": "P4/nmm", "property": "surface energy and work function", "of": {"face": "(0 0 1)", "terminations": ["Th, with Ir at 1.16 Å beneath it as cut", "Si, with 2 Ir at 1.29 Å beneath it as cut"]}, "method": {"name": "r²SCAN on a slab", "program": "dft", "known_error": "In our r²SCAN tests, work functions were 0.2 eV too low on average and up to 0.7 (37 faces of 16 crystals), and five elements' mean surface energies within 21% of measurement; compounds' are untested."}, "notes": ["The surface stress is rough: in our test on one face of a metal, it went from 0.8 to 1.9 N/m with the mesh and the thickness.", "The cut breaks 22.9 Th–Ir (3.29 Å), 22.9 Th–Si (3.21 Å) and 5.7 Ir–Si (2.42 Å) bonds per nm², for the two new faces together.", "The slab's two sides differ, so its energy and stress are their means, and any pair of numbers is in the order of the terminations.", "The slab is bare and stoichiometric. A learned potential (PET-OMat) chose its cut and starting positions, from which r²SCAN relaxed it, with its middle held. A reconstruction may have been missed, and no other thickness was tried.", "The values leave out spin–orbit coupling."], "structure": {"origin_choice": 2, "cell": {"a": 4.18, "c": 9.923}, "sites": [["Th", "2c", 0.25, 0.25, 0.2567], ["Ir", "2a", 0.75, 0.25, 0], ["Ir", "2c", 0.25, 0.25, 0.6263], ["Si", "2b", 0.75, 0.25, 0.5], ["Si", "2c", 0.25, 0.25, 0.8701]], "relaxed_in": "r²SCAN", "starting_structure": "a calculated one from the Materials Project", "slab": {"atoms": 20, "thickness_A": 19.8, "surface_cell": {"a": 4.18, "b": 4.18, "gamma": 90.0}}}, "values": {"mean_surface_energy_J_per_m2": 1.88, "work_function_eV": [2.87, 4.79], "mean_tensile_surface_stress_averaged_over_directions_N_per_m": 1.5, "outer_atoms_move_out_from_slab_middle_A": [{"Th": -0.17}, {"Si": -0.21}]}, "ground_state": {"method": "r²SCAN", "program": "dft", "energy_above_hull_meV_per_atom": 0, "magnetic_order": "none"}, "run_times": {"this_property": ["The learned potential PET-OMat, first guess at the structure, which DFT may not use (10 atoms): 9 s on 4 vCPUs (AMD EPYC).", "The learned potential PET-OMat, screening and relaxations of candidate slabs, 3 runs (at most 112 atoms): from 31 s (1 face) to 6.1 min (13 faces) on 16 vCPUs (AMD EPYC), summing to 7.7 min.", "r²SCAN relaxation in a fixed cell (50 atoms, 28 k-points, cell with vacuum, 7 steps): 6 s on one H100 GPU.", "r²SCAN relaxation in a fixed cell, 2 runs (cell with vacuum, 6 steps): 2.0 min (30 atoms, 36 k-points) and 2.2 min (20 atoms, 81 k-points) on 4 vCPUs.", "r²SCAN single point (50 atoms, 50 k-points, cell with vacuum): 4 s on one H100 GPU.", "r²SCAN single point (10 atoms, 1,300 k-points): 26 s on 16 vCPUs (AMD EPYC).", "r²SCAN single point, 4 runs: from 24 s (10 atoms, 1,183 k-points) to 4.4 min (30 atoms, 78 k-points, cell with vacuum) on 4 vCPUs, summing to 6.3 min.", "Together these used 2.9 vCPU-hours and 11 s of an H100.", "These runs were for 3 cuts of its faces together."]}}